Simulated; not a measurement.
{"formula": "TiWO4", "space_group": "P2/m", "property": "relaxed structure and formation energy", "method": {"name": "r²SCAN+U (U = 1.4 eV on Ti and 3 eV on W)", "program": "dft", "known_error": "On oxides and halides with a U in our tests, it missed measured formation enthalpies by 0.03 eV per atom and volumes by 1% on average. Its competing phases and elements may have used one too. Put on one zero, their energies agreed within 0.13 meV per atom in nine of ten, but about one magnetic run in fifty ended in another state."}, "notes": ["The values with spin–orbit coupling rest on a further run, with no atom moved and the spins started along c. All the others leave it out.", "The hull is built from a list of measured and predicted phases of these elements, in the same method. Most of those were relaxed by a learned potential and then loosely by DFT, which in a few left the potential's cell as it was.", "The energies of the metals with a U, and of O₂, F₂ and Cl₂, each have a shift that is fitted to measured formation enthalpies.", "A label such as Ti1 counts that element's sites, in the structure's order.", "The formation energy is relative to Ti's fitted energy, W's fitted energy and O₂'s fitted energy.", "Our list of phases has no other structure of this formula, so none was compared.", "Its gap is called direct or indirect in the zone of the magnetic cell, which is twice as large as the crystal's primitive cell and folds its bands.", "The formation energy isn't corrected for spin–orbit coupling.", "The gap in r²SCAN+U may be too narrow, but a U on Mo or W can also open a gap in a crystal that is really a metal.", "The magnetic orders were compared without spin–orbit coupling, which is strong on W, and can change which is lowest.", "r²SCAN+U can choose the wrong magnetic order, or give one to a crystal that really has none."], "caution": "Some of these results are doubtful; see the notes after them.", "structure": {"cell": {"a": 4.703, "b": 2.992, "c": 14.124, "beta": 90.36}, "sites": [["Ti", "1a", 0, 0, 0], ["Ti", "2n", 0.4983, 0.5, 0.1593], ["W", "1h", 0.5, 0.5, 0.5], ["W", "2m", -0.0026, 0, 0.3257], ["O", "2m", 0.2824, 0, 0.4298], ["O", "2m", 0.304, 0, 0.7746], ["O", "2m", 0.315, 0, 0.0956], ["O", "2n", 0.1849, 0.5, 0.9354], ["O", "2n", 0.2157, 0.5, 0.6033], ["O", "2n", 0.212, 0.5, 0.2569]], "relaxed_in": "r²SCAN+U (U = 1.4 eV on Ti and 3 eV on W)", "before_relaxation": {"source": "a calculated one from the Materials Project", "space_group": "P2/m", "cell": {"a": 4.714, "b": 3.124, "c": 14.182, "beta": 90.05}, "sites": [["Ti", "1a", 0, 0, 0], ["Ti", "2n", 0.4977, 0.5, 0.1589], ["W", "1h", 0.5, 0.5, 0.5], ["W", "2m", 0.0002, 0, 0.3254], ["O", "2m", 0.2922, 0, 0.4315], ["O", "2m", 0.3075, 0, 0.7761], ["O", "2m", 0.3122, 0, 0.0967], ["O", "2n", 0.1869, 0.5, 0.9364], ["O", "2n", 0.2049, 0.5, 0.6049], ["O", "2n", 0.2108, 0.5, 0.258]]}}, "values": {"formation_energy_eV_per_atom": -2.631, "energy_above_hull_meV_per_atom": 13, "band_gap_eV": 0.8, "gap_is_direct": false, "least_direct_gap_eV": 0.85, "density_g_per_cm3": 7.41, "volume_Å3_per_atom": 11.04, "magnetic_order": "antiferromagnetic", "kind_of_order_is_decided_in_this_method": true, "net_moment_μB_per_formula_unit": 0.0, "band_gap_with_spin_orbit_eV": 0.8, "dimensions_of_bonding": 3, "is_polar": false, "nearest_neighbours_Å": {"Ti–O": 1.93, "W–O": 1.98}, "neighbours": {"Ti1 and Ti2": "6 O at 1.93 to 2.01 Å [TiO₆ octahedron, angles 80 to 101°]", "W1 and W2": "6 O at 1.98 to 2.06 Å [WO₆ octahedron, angles 87 to 94°]", "O1 and O5": "3 W at 1.98 to 2.06 Å", "O2": "2 Ti at 1.99 Å and 1 W at 2.00 Å", "O3 and O4": "3 Ti at 1.94 to 2.01 Å", "O6": "1 Ti at 1.93 Å and 2 W at 2.05 Å"}, "shortest_distances_of_other_pairs_Å": {"Ti–Ti": 2.99, "W–W": 2.99, "Ti–W": 3.63}, "lowest_mixture_of_other_formulas": [{"formula": "TiO2", "space_group": "I4_1/amd", "share_of_atoms": 0.5, "formation_energy_eV_per_atom": -3.301, "structure_is_from": "the Materials Project"}, {"formula": "WO2", "space_group": "P4_2/mnm", "share_of_atoms": 0.5, "formation_energy_eV_per_atom": -1.988, "structure_is_from": "the Materials Project"}], "energy_above_that_mixture_meV_per_atom": 13}, "notes_on_the_results": {"notes": ["One compound that might be among its lowest competing phases, W₈O₂₁ (from the Materials Project, space group Pbam, with 116 atoms in its primitive cell), went uncalculated, so the energy above the hull may be too low.", "DFT reaches this structure both by itself and after a learned potential has taken the relaxation's first steps. No distortion of lower symmetry was looked for, except any that an order of spins or orbitals brings, so the crystal may be unstable against one.", "The TiO₂ in the mixture lies 8 meV per atom below its usual form, which is in space group P4_2/mnm (COD 9001681).", "In its magnetic order, a distortion shifts atoms by up to 0.01 Å, which is averaged out in the structure that is given.", "Occupations of the d shells' natural orbitals, out of 1 for each spin, with U = 1.4 eV on Ti and 3 eV on W: Ti1, 0.31, 0.28, 0.17, 0.16, 0.14 in both spins; Ti2, 0.30, 0.29, 0.18, 0.16, 0.13 in both spins; W1, majority 0.94, 0.93, 0.34, 0.32, 0.28 and minority 0.32, 0.30, 0.20, 0.16, 0.14; W2, majority 0.94, 0.93, 0.34, 0.32, 0.26 and minority 0.32, 0.30, 0.20, 0.16, 0.15.", "The electrons with a U may settle in several states, and this is the lowest that a search found in this cell.", "A U works against bonds between atoms of Mo or W, and favours moments in their place: in our tests with r²SCAN, it removed the pairs of MoO₂'s measured structure, and took the real La₂Mo₂O₇ from 9 to 67 meV per atom above the hull. Here such atoms have moments and lie near enough to bond, so those moments, the structure and any gap may be false, and the crystal may seem more stable than it is."]}, "run_times": {"relaxation_and_ground_state": ["The learned potential PET-MAD, first guess at the structure, which DFT may not use (18 atoms): 12 s on 4 vCPUs (AMD EPYC).", "r²SCAN+U single point, 6 runs (18 atoms): from 15 s (144 k-points, light settings) to 22 s (48 k-points, spin-polarised) on 4 vCPUs (AMD EPYC), summing to 1.9 min.", "r²SCAN+U single point, 57 runs (spin-polarised): from 8 s (18 atoms, 112 k-points, light settings) to 62 s (36 atoms, 112 k-points) on 16 vCPUs (AMD EPYC), summing to 21 min.", "r²SCAN+U search for the lowest filling of the orbitals, 4 runs (spin-polarised, light settings): from 40 s (36 atoms, 9 k-points) to 5.7 min (18 atoms, 15 k-points) on 4 vCPUs (AMD EPYC), summing to 9.4 min.", "r²SCAN+U relaxation, 9 runs (spin-polarised): from 12 s (18 atoms, 48 k-points, 6 steps) to 6.1 min (36 atoms, 112 k-points, 10 steps) on 16 vCPUs (AMD EPYC), summing to 13 min.", "r²SCAN+U single point with band energies, 2 runs (36 atoms, 96 k-points, spin-polarised): 49 s (bands at 30 k-points) and 2.0 min (bands at 184 k-points) on 16 vCPUs (AMD EPYC).", "r²SCAN+U+SOC single point with band energies (36 atoms, 40 k-points, bands at 11 k-points): 8.6 min on 16 vCPUs (AMD EPYC).", "Together these used 13 vCPU-hours."]}}